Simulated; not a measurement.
{"formula": "Ni15ZnSi4", "space_group": "P4/mmm", "property": "electric field gradients and quadrupole couplings", "method": {"name": "r²SCAN", "program": "our DFT code", "known_error": "In our tests on 74 crystals, none a known magnet or with a U, 83 quadrupole couplings lay typically 10% from the measured ones, but small ones can be far off, and in four salts with nearly degenerate d orbitals Fe's Mössbauer splittings were mostly 1.6 to 3 times too large."}, "notes": ["The gradients are for atoms at rest. Vzz is the tensor's principal value of largest size. A coupling is the size of eQVzz/h, for the isotope's tabulated quadrupole moment Q (Stone, IAEA, INDC(NDS)-0833, 2021). A site's number counts its element's sites in the structure's order.", "The gradients are those of the magnetic state, whose order, uneven filling of the orbitals or slight distortion can give a site a gradient or an asymmetry that the structure's symmetry forbids. Where it makes a site's atoms differ, the largest is given. An NQR line leaves out the hyperfine field of that order, which would split it.", "The remaining notes are on the crystal's structure and ground state.", "r²SCAN can give a metal moments that are too large, or that the real one lacks, and can choose the wrong order."], "caution": "Some of these results are doubtful; see the notes after them.", "values": {"sites": {"Ni1": {"Vzz_1e21_V_per_m2": 0.62, "asymmetry": 0.0, "isotope": "61Ni", "quadrupole_coupling_size_MHz": 2.43, "highest_NQR_line_MHz": 1.21}, "Ni2": {"Vzz_1e21_V_per_m2": -4.9, "asymmetry": 0.07, "isotope": "61Ni", "quadrupole_coupling_size_MHz": 19.2, "highest_NQR_line_MHz": 9.6}, "Ni3": {"Vzz_1e21_V_per_m2": -4.19, "asymmetry": 0.0, "isotope": "61Ni", "quadrupole_coupling_size_MHz": 16.4, "highest_NQR_line_MHz": 8.2}, "Ni4": {"Vzz_1e21_V_per_m2": -5.0, "asymmetry": 0.0, "isotope": "61Ni", "quadrupole_coupling_size_MHz": 19.6, "highest_NQR_line_MHz": 9.8}, "Ni5": {"Vzz_1e21_V_per_m2": -2.0, "asymmetry": 0.1, "isotope": "61Ni", "quadrupole_coupling_size_MHz": 7.85, "highest_NQR_line_MHz": 3.93}, "Ni6": {"Vzz_1e21_V_per_m2": -4.56, "asymmetry": 0.04, "isotope": "61Ni", "quadrupole_coupling_size_MHz": 17.9, "highest_NQR_line_MHz": 8.94}, "Zn": {"Vzz_1e21_V_per_m2": 0.49, "asymmetry": 0.0, "Vzz_axis": "along c", "isotope": "67Zn", "quadrupole_coupling_size_MHz": 1.44, "highest_NQR_line_MHz": 0.433}, "Si1": {"Vzz_1e21_V_per_m2": -0.19, "asymmetry": 0.0}, "Si2": {"Vzz_1e21_V_per_m2": 0.01}}}, "structure": {"cell": {"a": 3.478, "c": 17.408}, "sites": [["Ni", "1a", 0, 0, 0], ["Ni", "2e", 0, 0.5, 0.5], ["Ni", "2g", 0, 0, 0.2035], ["Ni", "2g", 0, 0, 0.401], ["Ni", "4i", 0, 0.5, 0.1044], ["Ni", "4i", 0, 0.5, 0.3016], ["Zn", "1c", 0.5, 0.5, 0], ["Si", "2h", 0.5, 0.5, 0.2003], ["Si", "2h", 0.5, 0.5, 0.4005]], "relaxed_in": "r²SCAN", "starting_structure": "a guess, made by putting other elements into another crystal's structure, and relaxing or resizing it with learned potentials"}, "ground_state": {"method": "r²SCAN", "program": "our DFT code", "energy_above_hull_meV_per_atom": 5, "magnetic_order": "ferromagnetic", "kind_of_order_is_decided_in_this_method": false}, "notes_on_the_results": {"notes": ["The gradient at Ni1, Ni2, Ni3, Ni4, Ni5 and Ni6 is less sure than the known error says. In our repeats of gradients over 0.3 × 10²¹ V/m² that passed our other checks, our DFT code's and VASP's sizes differed by over a quarter at 17 of 48 sites of Ni and 12 of 44 of Ir, against 4% of all others.", "At Ni1, Ni2, Ni3, Ni4, Ni5, Ni6, Si1 and Si2, a coarser mesh of k-points may change the gradient by up to a quarter, or by 0.04 × 10²¹ V/m² where it is small.", "At Si2 the asymmetry comes out as 0.00. Only Vzz is given as a value, and it shows only that the gradient is near zero, since in a metal so small a one may be mostly the k-mesh's noise.", "The remaining notes are on the crystal's structure and ground state.", "The magnetic order is undecided, since the lowest states are too close to rank with confidence."]}, "run_times": {"this_property": ["Our DFT code, r²SCAN single point with electric field gradients, 2 runs (20 atoms, spin-polarised): 83 s (900 k-points) and 1.7 min (392 k-points) on 16 vCPUs."]}}